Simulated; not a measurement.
{"formula": "MnCoGe", "space_group": "P-62m", "property": "magnetic ground state among collinear orders", "method": {"name": "r²SCAN", "program": "dft", "known_error": "On metals of V to Ni other than oxides and halides in our tests, it told rightly whether a magnet has a net moment or is an antiferromagnet in 82 of 96, made strong magnets' net moments 14% too large on average, and gave moments to 13 of 22 that have no magnetic order. Its competing phases and elements may have used one too. Put on one zero, their energies agreed within 0.13 meV per atom in nine of ten, but about one magnetic run in fifty ended in another state."}, "notes": ["The moments are spins alone, and a site's is that within a sphere whose radius is about 0.4 of its atom's shortest bond.", "A label such as Ge1 counts that element's sites, in the structure's order.", "The polarisation is averaged over about 0.1 eV.", "Moments that are too large can reverse the polarisation's sign, as they do in iron.", "In our tests r²SCAN made most magnetic metals' net moments too large, a few by over half. A weak moment can be several times too large, and even a large one may not be real.", "r²SCAN's large moments on Mn made several metals' volumes over 5% too large in our tests."], "caution": "Some of these results are doubtful; see the notes after them.", "structure": {"cell": {"a": 6.469, "c": 3.261}, "sites": [["Mn", "3f", 0.4007, 0, 0], ["Co", "3g", 0.74, 0, 0.5], ["Ge", "1a", 0, 0, 0], ["Ge", "2d", "1/3", "2/3", 0.5]], "relaxed_in": "r²SCAN", "starting_structure": "a calculated one from the Alexandria database"}, "values": {"magnetic_order": "ferromagnetic", "kind_of_order_is_decided_in_this_method": true, "net_moment_μB_per_formula_unit": 4.69, "magnetisation_T": 1.39, "site_moments_μB": {"Mn": 3.55, "Co": 1.35, "Ge1": -0.06, "Ge2": -0.15}, "spin_polarisation_at_fermi_level_percent": 58, "list_of_orders": [{"order": "parallel spins", "energy_meV_per_magnetic_atom": 0}, {"order": "spins opposed in 2/3 of the Co–Mn pairs at 2.73 Å, 2/3 of the Mn–Mn pairs at 3.42 Å and none at 4.49 Å", "energy_meV_per_magnetic_atom": 129}, {"order": "spins opposed in 1/3 of the Co–Mn pairs at 2.73 Å, 2/3 of the Mn–Mn pairs at 3.42 Å and 2/3 at 4.49 Å (1.0 μB on Co)", "energy_meV_per_magnetic_atom": 157}, {"order": "spins opposed in all of the Co–Mn pairs at 2.73 Å, 2/3 of the Mn–Mn pairs at 3.42 Å and 2/3 at 4.49 Å", "energy_meV_per_magnetic_atom": 213}]}, "measured": ["Measured on MnCoGe (Pnma): net moment 1.29 μB/atom.", "Measured on MnCoGe (hexagonal Ni2In-type, P63/mmc): ordered moment 2.4 μB (for Mn, NMR).", "Measured on MnCoGe (hexagonal Ni2In-type, P63/mmc): ordered moment 0.4 μB (for Co, NMR).", "Measured on MnCoGe (TiNiSi type, Pnma): saturation moment per atom 1.29 μB.", "Measured on MnCoGe (TiNiSi type, Pnma): saturation moment per atom 1.38 μB (approximate).", "Measured on MnCoGe (Pnma): saturation moment per atom 1.387 μB (polycrystal, 5 K, SQUID magnetometry).", "Measured on MnCoGe (orthorhombic TiNiSi-type, Pnma): saturation moment per atom 1.287 μB (literature measurement)."], "ground_state": {"method": "r²SCAN", "program": "dft", "energy_above_hull_meV_per_atom": 0}, "notes_on_the_results": {"notes": ["By their coarse meshes of k-points, the list's energies can be several meV off.", "This is the lowest state found from 14 collinear starts. The list's distances and energies, per Mn or Co atom, are from rougher runs with fewer k-points, on the structure relaxed from parallel spins. With the two compared states relaxed and with the full k-points, the best other state lies 112 meV per Mn or Co atom higher. The list leaves out further states, from +172 up."]}}